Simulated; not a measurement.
{"step": "CH2C(OH)CHCO* → CH2C(O)CHCO* + H*", "face": "Ni(111)", "about": "Part of a network of reactions for the thermal atomic layer deposition of Ni on itself. The slab was cut from the crystal at rev-vdW-DF2's lattice (a = 3.497 Å), and is 6.1 Å thick, with its lowest 50% of atoms held. It's a magnet in rev-vdW-DF2, with up to 0.7 μB on an atom, and the learned potentials that proposed its structures take no spin. In rev-vdW-DF2's tests of this slab with Cl, CO and an adatom, a finer k-mesh than the energies' moved an energy of adsorption by up to 0.01 eV (0.8%), a wider cell (where the site was the same) by 0.007 eV (0.4%), and more held layers by 0.01 eV (0.6%), where the percentages are of those energies' mean size. r²SCAN+rVV10 makes the clean slab a stronger magnet than rev-vdW-DF2 does (0.81 μB an atom against 0.65), and can stand apart on it: counted from CH₄ and H₂, it puts a C atom 0.48 eV higher, against at most 0.13 on the pure metals without spin.", "method": "Plane-wave PAW DFT in our DFT code. rev-vdW-DF2 made the structures and vibrations, from starts that learned potentials proposed, and r²SCAN+rVV10, optB88-vdW and RPBE are single points on those structures. optB88-vdW is close kin to rev-vdW-DF2, so their agreement shows little, and RPBE has no dispersion, so it binds large fragments too weakly. A star marks what is adsorbed. Each fragment is alone in its cell on a clean face, where a film that grows is crowded and rough. Energies are electronic, with no zero-point energy unless they say so. The slab is Ni64, with its lowest 32 atoms held, in a cell of 0.85 nm² by 22.5 Å, with a dipole correction. Its k-mesh is 2×2 shifted for structures and 3×3 shifted for energies, which are extrapolated from a Gaussian smearing of 0.2 eV. Each energy had a search for lower electronic states. rev-vdW-DF2's also tested for a magnet, and the other methods have spin only where it found one. Wavenumbers are with the slab held still, so by the reduced mass the stretch of a bond to one of its atoms is too low, by up to about half where that atom is much the lighter. Reactants and products are each at their lowest found, and apart, from runs that aren't among those timed here. Free molecules and solids were relaxed in rev-vdW-DF2 too, in cells and meshes of their own, and each method has one cutoff for them and the slab. Atoms count as bonded within 1.22 times the sum of their covalent radii plus 0.1 Å, and hollows of different stacking aren't told apart.", "search": "The learned potential PET-MAD began 18 scans and 40 guesses with the bonds half made, and refined the lowest, which it also tried at 24 other places. Another learned potential climbed from 32 copies of the lowest tops. DFT tried 3 of the lowest paths, and a lower one may exist. Moves between sites and conformers are taken to be faster than the step. One calculator jumped between all these structures, which is the likely cause of any warning on its trajectory's energy.", "known_errors": ["Against 15 barriers of small molecules on Ru, Rh, Ir and NiAl, derived from measurements (three are those of functionals that match molecular beams, one of them RPBE), the mean absolute error was 0.41 eV (46% of the mean size) in rev-vdW-DF2, 0.50 (55%) in r²SCAN+rVV10, 0.35 (39%) in optB88-vdW and 0.16 (18%) in RPBE. On average rev-vdW-DF2 put the 7 from the gas 0.56 eV (77%) too low, the 5 splittings on the surface 0.29 eV (31%) too low and the 3 recombinations 0.28 eV (22%) too high. In rev-vdW-DF2, 29 differences between them of over 0.2 eV (0.87 on average) were 58% off, and 86% had the right sign. So rev-vdW-DF2 missed our pass mark (0.2 eV and 25%, with differences under 50% off and 85% right in sign). RPBE met it. Trends between faces are barely tested. No measured case had a halogen, a precursor or a large ligand, or was on Mo or a silicide.", "A random 162 steps were searched again on PET-MAD alone, about three times as hard and from another seed. In rev-vdW-DF2 its top was over 0.1 eV lower (about 14% of a typical barrier) in 24, and that much higher in 11. Only 10 of the lower ones were converged saddles that lead to the products, and those were at most 0.5 eV lower.", "As a test of the program alone, VASP made r²SCAN+rVV10 single points on the same structures for 1099 steps of smaller fragments without spin. Its barriers differed from our DFT code's by a mean 0.004 eV (0.6% of their mean size), and by at most 0.03."], "outcome": "The top is a saddle that was converged on DFT's forces, with a negative curvature along its mode. DFT relaxations from its two sides gave the structures before and after it. Those could stop at 0.05 eV/Å, so either may be a shelf and no true minimum.", "top_above_the_reactants_eV": {"rev-vdW-DF2": 0.69, "r²SCAN+rVV10": 0.63, "optB88-vdW": 0.69, "RPBE": 0.78, "range": "0.15 eV, 22% of their mean size (0.06 eV without RPBE)"}, "top_above_the_free_molecule_eV": {"rev-vdW-DF2": -1.76, "r²SCAN+rVV10": -2.15, "optB88-vdW": -1.63, "RPBE": 0.04, "range": "2.19 eV, 157% of their mean size (0.52 eV without RPBE)", "signs": "differ, but only by RPBE's"}, "reaction_energy_eV": {"rev-vdW-DF2": -0.33, "r²SCAN+rVV10": -0.63, "optB88-vdW": -0.32, "RPBE": -0.12, "range": "0.51 eV, 146% of their mean size (0.31 eV without RPBE)", "signs": "agree"}, "rates": {"about": "By transition-state theory, at kT/h over the highest in free energy of the top and the two sides, with no tunnelling, diffusion or count of equivalent paths. Where two fragments meet, a constant is per site, and is to be multiplied by both coverages. The adsorbate's atoms vibrate harmonically on a rigid slab, with imaginary modes and those under 50 cm⁻¹ raised to that, which understates the entropy of what is loosely bound.", "°C": [200, 300, 400], "forward": {"rev-vdW-DF2_zero_point_change_to_the_top_eV": -0.18, "rev-vdW-DF2_prefactor_over_the_top_at_300_°C_per_s": "3.5e+12", "log10_rate_constant_per_s": {"rev-vdW-DF2": [7.0, 8.0, 8.7], "r²SCAN+rVV10": [7.7, 8.6, 9.2], "optB88-vdW": [7.1, 8.1, 8.8], "RPBE": [6.1, 7.2, 8.1], "range": [1.6, 1.4, 1.1], "range_without_RPBE": [0.7, 0.6, 0.5]}}, "backward": {"rev-vdW-DF2_zero_point_change_to_the_top_eV": -0.06, "rev-vdW-DF2_prefactor_over_the_top_at_300_°C_per_s": "1.9e+13", "log10_rate_constant_per_s": {"rev-vdW-DF2": [3.0, 4.8, 6.1], "r²SCAN+rVV10": [0.5, 2.8, 4.4], "optB88-vdW": [3.1, 4.9, 6.2], "RPBE": [4.2, 5.9, 7.0], "range": [3.7, 3.1, 2.6], "range_without_RPBE": [2.6, 2.1, 1.8]}}, "from_the_gas": {"about": "Of an ideal gas that is trapped at every collision, and then either leaves or takes this step, on 15 sites a nm².", "collisions_per_site_and_s_at_10_Pa": [8800.0, 8000.0, 7400.0], "log10_chance_per_collision": {"rev-vdW-DF2": [0.0, 0.0, 0.0], "r²SCAN+rVV10": [0.0, 0.0, 0.0], "optB88-vdW": [0.0, 0.0, 0.0], "RPBE": [-5.3, -5.5, -5.6], "range": [5.3, 5.5, 5.6], "range_without_RPBE": [0.0, 0.0, 0.0]}}}, "in_rev-vdW-DF2": {"apart": {"CH2C(OH)CHCO*": "C to 2 Ni; C to 1 Ni (×2); C to 3 Ni; O to 1 Ni", "CH2C(O)CHCO*": "C to 1 Ni (×3); O to 2 Ni; C to 3 Ni; O to 1 Ni", "H*": "H to 3 Ni"}, "along_the_path": {"before": {"eV_against_the_top_on_the_structures_mesh": -0.69, "parting_O5–H6_Å": 0.98, "bonded": "C to 2 Ni; C to 1 Ni (×2); C to 3 Ni; O to 1 Ni"}, "top": {"eV_against_the_top_on_the_structures_mesh": 0.0, "parting_O5–H6_Å": 1.38, "bonded": "C to 1 Ni (×3); O to 1 Ni (×2); H to 1 Ni; C to 3 Ni"}, "after": {"eV_against_the_top_on_the_structures_mesh": -0.52, "parting_O5–H6_Å": 2.27, "bonded": "C to 1 Ni (×3); O to 1 Ni (×2); H to 2 Ni; C to 3 Ni"}}, "at_the_top": {"bonds_to_the_slab_Å": {"C1–Ni(s)": [2.03], "C4–Ni(s)": [2.15], "O5–Ni(s)": [2.11], "H6–Ni(s)": [1.74], "C7–Ni(s)": [2.05], "C9–Ni(s)": [1.92, 2.09, 2.26], "O10–Ni(s)": [1.96]}, "own_bonds_Å": {"C1–C4": 1.43, "C4–O5": 1.35, "C4–C7": 1.46, "C7–C9": 1.44, "C9–O10": 1.29}, "bader_charge_e": -0.89, "bader_charges_e": {"C1": -0.14, "C4": 0.53, "O5": -1.0, "C7": -0.1, "C9": 0.5, "O10": -1.01}, "work_function_eV": {"clean": 5.33, "with_it": 5.1}, "d_band_centre_of_the_bonded_atoms_when_clean_eV": -1.46, "moment_of_the_cell_μB": {"clean": 41.45, "with_it": 39.78}, "largest_move_of_a_slab_atom_Å": 0.11, "wavenumbers_cm-1": "1181i 115 124 159 208 248 317 334 367 396 452 494 554 563 671 723 774 860 892 927 965 1075 1172 1278 1299 1363 1408 3005 3018 3088", "structure_Å": "C1 0.00 0.00 2.05; H2 0.89 -0.52 2.41; H3 -0.08 1.05 2.36; C4 -1.22 -0.74 2.00; O5 -2.42 -0.12 2.10; H6 -2.50 0.96 1.24; C7 -1.30 -2.20 2.04; H8 -2.06 -2.63 2.71; C9 -0.26 -3.07 1.56; O10 -0.15 -4.29 1.97; Ni(s) -0.33 -0.37 0.08; Ni(s) -2.89 -0.42 0.06; Ni(s) -1.62 1.78 -0.02; Ni(s) -1.63 -2.58 0.06; Ni(s) -0.35 -4.78 0.08; Ni(s) 0.86 -2.56 0.10"}}, "notes": ["No barrier was sought between the gas and its adsorbed state."], "run_times": ["a search for a fragment's poses with the learned potential PET-MAD (74 atoms): 647 s on 16 vCPUs (AMD EPYC).", "a search for a step's saddles with the learned potential PET-MAD (74 atoms): 698 s on 16 vCPUs (Intel Xeon).", "rev-vdW-DF2 search for a saddle and its ends in our DFT code, with the learned potential PET-MAD choosing the steps (74 atoms): 1,145 s on 16 vCPUs (AMD EPYC).", "rev-vdW-DF2 relaxation of a slab in our DFT code (64 atoms): 78 s on 16 vCPUs (AMD EPYC).", "rev-vdW-DF2 single point on a slab in our DFT code, with a search for lower electronic states, 3 runs (64 to 74 atoms): 141 to 168 s each on 16 vCPUs (AMD EPYC, Intel Xeon).", "r²SCAN+rVV10 single point on a slab in our DFT code, with a search for lower electronic states, 2 runs (64 to 74 atoms): 468 to 550 s each on 16 vCPUs (AMD EPYC, Intel Xeon).", "optB88-vdW single point on a slab in our DFT code, with a search for lower electronic states, 2 runs (64 to 74 atoms): 158 to 203 s each on 16 vCPUs (AMD EPYC, Intel Xeon).", "RPBE single point on a slab in our DFT code, with a search for lower electronic states, 2 runs (64 to 74 atoms): 237 to 316 s each on 16 vCPUs (Intel Xeon).", "searches for saddles and their ends with a learned potential, and not DFT (74 atoms): 13 s on one shared H100.", "rev-vdW-DF2 force constants of an adsorbate by finite differences in our DFT code, 2 runs (74 atoms): 824 to 1,508 s each on 16 vCPUs (Intel Xeon)."]}